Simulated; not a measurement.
{"formula": "Cs4ZnBi2", "space_group": "C222_1", "property": "relaxed structure and formation energy", "method": {"name": "r²SCAN+rVV10", "program": "dft"}, "notes": ["A learned potential took the relaxation's first steps, and DFT finished it. No distortion of lower symmetry was looked for, except any that an order of spins or orbitals brings, so the crystal may be unstable against one.", "The values with spin–orbit coupling rest on a further run, with no atom moved. All the others leave it out.", "The hull is built from a list of measured and predicted phases of these elements, in the same method. Most of those were relaxed by a learned potential and then loosely by DFT, which in a few left the potential's cell as it was.", "Without spin–orbit coupling, which lowers free atoms of Tl, Pb, Bi and Po, the cohesive energy is too high.", "A label such as Cs1 counts that element's sites, in the structure's order.", "The formation energy is relative to bcc Cs, hcp Zn and rhombohedral Bi.", "Without spin–orbit coupling, the gap in r²SCAN+rVV10 of a compound of Pb, Bi or Po can be far wider than the real one, as it is in PbTe and Bi₂Te₃.", "With spin–orbit coupling a gap in r²SCAN+rVV10 is usually too narrow, so it needn't be nearer the real one than the gap without."], "caution": "Some of these results are doubtful; see the notes after them.", "values": {"formation_energy_eV_per_atom": -0.524, "energy_above_hull_meV_per_atom": 0, "cohesive_energy_eV_per_atom": 1.94, "band_gap_eV": 0.79, "gap_is_direct": false, "least_direct_gap_eV": 1.17, "density_g_per_cm3": 4.93, "volume_Å3_per_atom": 48.85, "magnetic_order": "none", "formation_energy_with_spin_orbit_eV_per_atom": -0.518, "band_gap_with_spin_orbit_eV": 0.55, "least_direct_gap_with_spin_orbit_eV": 0.8, "dimensions_of_bonding": 3, "is_polar": false, "nearest_neighbours_Å": {"Zn–Bi": 2.55, "Cs–Bi": 3.82, "Cs–Zn": 3.82}, "neighbours": {"Cs1": "6 Bi (2 at 4.22, 2 at 4.36 and 2 at 4.40 Å) and 8 Cs at 4.26 to 4.47 Å", "Cs2": "3 Zn (1 at 3.82 and 2 at 3.88 Å), 4 Bi (2 at 4.19 and 2 at 4.51 Å) and 6 Cs (2 at 4.20, 2 at 4.47 and 2 at 4.62 Å) [2 more Bi at 5.13 Å]", "Cs3": "4 Bi (1 at 3.82, 2 at 3.86 and 1 at 3.90 Å), 5 Cs at 4.20 to 4.62 Å and 2 Zn at 4.23 and 4.56 Å", "Zn": "2 Bi at 2.55 Å (176° apart) and 5 Cs (1 at 3.82, 2 at 3.88 and 2 at 4.23 Å)", "Bi": "1 Zn at 2.55 Å and 9 Cs at 3.82 to 4.51 Å [1 more Cs at 5.13 Å]"}, "lowest_mixture_of_other_formulas": [{"formula": "Cs2Bi", "space_group": "Pnma", "share_of_atoms": 0.827, "formation_energy_eV_per_atom": -0.561, "structure_is_by_analogy": true}, {"formula": "CsZn13", "space_group": "Fm-3c", "share_of_atoms": 0.143, "formation_energy_eV_per_atom": -0.044, "structure_is_by_analogy": true}, {"formula": "CsZnBi", "space_group": "P-6m2", "share_of_atoms": 0.031, "formation_energy_eV_per_atom": -0.382, "structure_is_from": "OQMD"}], "energy_above_that_mixture_meV_per_atom": -43}, "structure": {"cell": {"a": 6.778, "b": 11.41, "c": 17.686}, "sites": [["Cs", "4a", 0.0991, 0, 0], ["Cs", "4b", 0, 0.0019, 0.25], ["Cs", "8c", 0.0888, 0.3337, 0.8921], ["Zn", "4b", 0, 0.3366, 0.25], ["Bi", "8c", 0.0954, 0.328, 0.1104]], "relaxed_in": "r²SCAN+rVV10", "before_relaxation": {"source": "a calculated one, made by putting other elements into a structure from the Materials Project or the Crystallography Open Database and relaxing it with the learned potential PET-OMat", "space_group": "C222_1", "cell": {"a": 6.864, "b": 11.703, "c": 18.715}, "sites": [["Cs", "4a", 0.0587, 0, 0], ["Cs", "4b", 0, 0.001, 0.25], ["Cs", "8c", 0.0522, 0.3342, 0.8988], ["Zn", "4b", 0, 0.3339, 0.25], ["Bi", "8c", 0.0571, 0.3306, 0.1123]]}}, "notes_on_the_results": {"notes": ["Learned potentials relaxed some other structures of this formula and put them higher, and DFT didn't calculate them, so one may still be lower.", "No moments survive from a start with parallel spins.", "The band gap is indirect, from a point near k = (0.32, 1, 0) to Γ. The least direct gap lies at Γ. Here k is in the reciprocal axes of the conventional cell."], "on_the_method": {"known_error": "On compounds with a large volume per atom in our tests, it missed measured formation enthalpies by 0.06 eV per atom and volumes by 1.7% on average. Its competing phases and elements may have used any of our builds. Put on one zero, their energies agreed within 0.13 meV per atom in nine of ten, but about one magnetic run in fifty ended in another state."}}, "run_times": {"relaxation_and_ground_state": ["The learned potential PET-MAD, first guess at the structure, which DFT may not use (14 atoms): 10 s on 4 vCPUs (AMD EPYC).", "r²SCAN+rVV10 single point, 2 runs (14 atoms): 18 s (24 k-points) and 23 s (16 k-points, spin-polarised) on 4 vCPUs (AMD EPYC).", "r²SCAN+rVV10 single point (14 atoms, 96 k-points): 12 s on 16 vCPUs (AMD EPYC).", "r²SCAN+rVV10 relaxation, 2 runs (14 atoms): 13 s (72 k-points, 2 steps) and 25 s (32 k-points, 8 steps) on 16 vCPUs (AMD EPYC).", "r²SCAN+rVV10 single point with band energies, 3 runs (14 atoms, 48 k-points): from 10 s (bands at 20 k-points) to 22 s (bands at 63 k-points) on 16 vCPUs (AMD EPYC), summing to 44 s.", "r²SCAN+rVV10+SOC single point with band energies, 2 runs (14 atoms, 24 k-points): 30 s (with a search for the band edges over many further k-points) and 34 s (bands at 12 k-points) on 16 vCPUs (AMD EPYC).", "Together these used 46 vCPU-minutes."]}}